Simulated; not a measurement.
{"reaction": "Mo(OMe)5 → MoH(OMe)4 + HCHO", "what": "β-Hydride elimination from OMe in pentamethoxomolybdenum, in the gas", "ligands": {"OMe": "methoxo"}, "about": "Each species is calculated as one uncharged molecule in vacuum, in its lowest form found, whatever its form in a real solid, liquid or vapour. Molecules are chosen to fill series, and some have never been made.", "series": ["β-Hydride elimination from OMe in M(OMe)5, in the gas", "β-Hydride elimination from X in MoX5, in the gas"], "method": {"program": "The DFT code, in Gaussian basis sets, with all electrons and scalar relativity (X2C).", "structures": "Shapes, conformers and spins were searched with the learned potential OrbMol-v2. The lowest few of each spin were then relaxed in PBE0-D3(BJ), which also gave the harmonic vibrations. That used x2c-TZVPPall on C and H, and the energies' basis on other atoms.", "energies": "Single points on those structures, each with a search for lower electronic states, in x2c-TZVPPall (quadruple zeta from K on) with added diffuse functions, and with no counterpoise correction. Open shells are unrestricted, and so is a singlet where that lowers it. Each species has the spin that is lowest in ωB97M-V, which is the main method. ωB97M(2) is a double hybrid. Its second-order term can fail badly for a partly filled d shell, above all in the first row.", "CCSD(T)": "On restricted Hartree–Fock orbitals, in x2c-TZVPPall, plus MP2's change on going to x2c-QZVPPall with added diffuse functions. Hf to Hg instead have cc-pwCVTZ-PP and cc-pwCVQZ-PP, with core potentials. The valence is correlated, with any shells just under it, and the rest is frozen. It isn't extrapolated to a complete basis.", "thermal_terms": "An ideal gas at 1 bar, of rigid rotors with PBE0-D3(BJ)'s unscaled harmonic vibrations. The entropy of modes under about 100 cm⁻¹ is damped by Grimme's formula. Only one conformer counts, so entropies and free energies of floppy molecules are rough. All the methods share these terms, and the spin–orbit shift.", "charges_and_bond_orders": "Intrinsic charges and spin populations come from the DFT code's own form of intrinsic atomic orbitals, and bond orders are Wiberg–Mayer indices in similar orbitals.", "spin_orbit_coupling": "Its shift is that of self-consistent two-component PBE0, in a triple-zeta basis with spin–orbit core potentials on heavy atoms. A light degenerate radical has its first-order lowering instead, and a free F, Cl or Br atom has its hydride's shift plus that lowering (an atom's from the DFT code's built-in PBE atom)."}, "check_against_measurements": "This kind of step is unchecked, as the check had no such case. On 16 measured enthalpies of reductive elimination (of H2, CH4, SiH4 or a halogen, mostly from groups 13 and 14), ωB97M-V is off by a mean of 11 kJ/mol (3.7%), and passes the marks that were set beforehand.", "check_of_the_search": "Of 139 random reactions that were searched again, with 2.5 times the effort and other random starts, 0 of 263 species and 2 of 32 saddles came out over 4 kJ/mol lower. The largest fall in a barrier was 41 kJ/mol (13%). The reaction enthalpies moved by a mean of 0.1 kJ/mol (0.04%). That leaves out 1 whose repeat hadn't ended.", "products_less_reactants": {"enthalpy_at_298_K_kJ_per_mol": {"ωB97M-V": 189.9, "PBE0-D3(BJ)": 203.0, "r²SCAN-D4": 209.0, "ωB97M(2)": 198.7, "CCSD(T)": 191.9}, "agreement": "The 5 values agree on its sign. They span 19 kJ/mol, or 10% of ωB97M-V's.", "its_parts_kJ_per_mol": {"ωB97M-V electronic energy": 208.5, "spin–orbit shift": 0.0, "PBE0-D3(BJ) zero-point energy": -21.0, "heating to 298 K": 2.5}, "PBE0-D3(BJ)_entropy_at_298_K_J_per_mol_K": 166, "ωB97M-V_Gibbs_energy_at_1_bar_kJ_per_mol": {"298 K": 141, "500 K": 106, "700 K": 73}, "D3(BJ)_dispersion's_part_of_PBE0's_value_kJ_per_mol": 10.9}, "barrier": {"path": "One step, in the reactant's spin, in which a hydrogen moves from the ligand's β carbon to the centre, through a four-membered ring. No other mechanism was searched, and one may be faster.", "search": "It's the lowest found in 48 tries with the learned potential OrbMol-v2, refined in PBE0-D3(BJ). Only the potential's own saddle, which lies close by, was followed downhill to both sides.", "check_against_measurements": "This reaction counts as unchecked, as the check had too few cases like it. A check on 9 measured activation energies (of β-hydride elimination from alkyls of B, Al and Ga, and of the decay of SiH4, Si2H6 and GeH4) missed its marks, as only 5 gave a saddle in PBE0. With ωB97M-V added for such saddles, 9 of the same cases give one, and ωB97M-V is off by a mean of 10 kJ/mol (6.3%), and most on Si2H6, whose saddle lies under its products. Its changes between like molecules are 83% off, and too few are clear for a verdict.", "notes": ["In enthalpy the saddle lies below the separate products, so parting those takes more than this barrier."], "from_the_separate_reactants_to_the_saddle_without_tunnelling": {"enthalpy_at_298_K_kJ_per_mol": {"ωB97M-V": 183.0, "PBE0-D3(BJ)": 193.7, "r²SCAN-D4": 187.5, "ωB97M(2)": 188.6, "CCSD(T)": 183.4}, "agreement": "The 5 values agree on its sign. They span 11 kJ/mol, or 6% of ωB97M-V's.", "its_parts_kJ_per_mol": {"ωB97M-V electronic energy": 197.1, "spin–orbit shift": 0.0, "PBE0-D3(BJ) zero-point energy": -12.6, "heating to 298 K": -1.5}, "PBE0-D3(BJ)_entropy_at_298_K_J_per_mol_K": -6, "ωB97M-V_Gibbs_energy_at_1_bar_kJ_per_mol": {"298 K": 185, "500 K": 185, "700 K": 186}, "D3(BJ)_dispersion's_part_of_PBE0's_value_kJ_per_mol": -2.9}, "saddle_in_PBE0-D3(BJ)": {"imaginary_wavenumber_cm⁻¹": 293, "breaking": [{"bond": "C–H", "length_Å": 2.156, "order": 0.08}, {"bond": "Mo–O", "length_Å": 2.361, "order": 0.22}], "forming": [{"bond": "Mo–H", "length_Å": 1.741, "order": 0.69}], "moving_hydrogen's_intrinsic_charge_e": -0.24, "centre's_intrinsic_charge_e": 1.58, "atoms_Å": "Mo 0.000 0.000 0.000; C 1.877 0.973 2.170; O 0.840 1.172 1.256; H 1.963 -0.079 2.455; H 2.834 1.299 1.745; H 1.680 1.570 3.066; C -3.019 0.408 0.013; O -1.784 -0.014 0.509; H -3.144 0.102 -1.030; H -3.805 -0.055 0.615; H -3.115 1.494 0.076; C 0.164 2.558 -1.284; O -0.855 1.921 -1.074; H 0.349 2.992 -2.279; H 0.877 2.776 -0.480; H 1.207 0.686 -1.051; C -0.162 -0.686 -2.930; O -0.166 -1.074 -1.592; H -0.418 -1.546 -3.557; H -0.888 0.112 -3.132; H 0.831 -0.327 -3.231; C 0.829 -2.813 0.482; O 0.820 -1.452 0.839; H 0.702 -2.940 -0.595; H 1.781 -3.245 0.799; H 0.019 -3.332 1.001"}}, "repeat_with_ωB97M-V's_structures": {"barrier": {"enthalpy_at_298_K_kJ_per_mol": {"ωB97M-V": 183.0, "PBE0-D3(BJ)": 193.6, "r²SCAN-D4": 187.8, "ωB97M(2)": 188.7}, "change_from_the_first_kJ_per_mol": {"ωB97M-V electronic energy": 0.1, "zero-point energy": -0.4}}}, "rates": {"method": "Transition-state theory for this one path, with no tunnelling or recrossing. It's capped where the step or its reverse would outrun the collisions of hard spheres 5 Å across. It's the forward rate alone, in the high-pressure limit, so a small molecule at a reactor's pressure can be far slower, and a surface far faster. The rates aren't checked against measurements, and an error of 10 kJ/mol changes one 8-fold at 300 °C. The methods share their entropies, whose error can be tenfold too, and isn't in the spread.", "200 °C": {"log10_of_the_rate_per_s": {"ωB97M-V": -7.4, "PBE0-D3(BJ)": -8.6, "r²SCAN-D4": -7.9, "ωB97M(2)": -8.1, "CCSD(T)": -7.5}, "spread_across_methods_in_powers_of_ten": 1.2, "in_ωB97M-V": {"set_by": "the saddle", "ΔH_kJ_per_mol": 182, "log10_of_the_prefactor_of_exp(−ΔH/RT)_per_s": 12.7}}, "300 °C": {"log10_of_the_rate_per_s": {"ωB97M-V": -3.8, "PBE0-D3(BJ)": -4.8, "r²SCAN-D4": -4.2, "ωB97M(2)": -4.3, "CCSD(T)": -3.8}, "spread_across_methods_in_powers_of_ten": 1.0, "in_ωB97M-V": {"set_by": "the saddle", "ΔH_kJ_per_mol": 182, "log10_of_the_prefactor_of_exp(−ΔH/RT)_per_s": 12.8}}, "400 °C": {"log10_of_the_rate_per_s": {"ωB97M-V": -1.3, "PBE0-D3(BJ)": -2.1, "r²SCAN-D4": -1.6, "ωB97M(2)": -1.7, "CCSD(T)": -1.3}, "spread_across_methods_in_powers_of_ten": 0.8, "in_ωB97M-V": {"set_by": "the saddle", "ΔH_kJ_per_mol": 181, "log10_of_the_prefactor_of_exp(−ΔH/RT)_per_s": 12.8}}}, "species": [{"species": "Mo(OMe)5", "name": "pentamethoxomolybdenum", "formula": "C5H15MoO5", "spin": "doublet", "⟨S²⟩_in_ωB97M-V": 0.754, "starts_relaxed": {"by the learned potential": 40, "by DFT, until clearly higher": 1}, "in_PBE0-D3(BJ)": {"bonds_to_the_centre": [{"ligand": "OMe", "count": 2, "distances_Å": {"Mo–O": 1.873}, "bond_order": 0.9, "relaxed_force_constant_N_per_m": 336, "ligand's_intrinsic_charge_e": -0.34}, {"ligand": "OMe", "count": 1, "distances_Å": {"Mo–O": 1.914}, "bond_order": 0.82, "relaxed_force_constant_N_per_m": 327, "ligand's_intrinsic_charge_e": -0.37}, {"ligand": "OMe", "count": 1, "distances_Å": {"Mo–O": 1.85}, "bond_order": 0.93, "relaxed_force_constant_N_per_m": 362, "ligand's_intrinsic_charge_e": -0.31}, {"ligand": "OMe", "count": 1, "distances_Å": {"Mo–O": 1.929}, "bond_order": 0.79, "relaxed_force_constant_N_per_m": 302, "ligand's_intrinsic_charge_e": -0.4}], "angles_degrees": {"O–Mo–O": [87, 88, 89, 90, 92, 94, 119, 121, 174]}, "centre's_charge_e": {"intrinsic": 1.76, "Bader": 2.6}, "centre's_intrinsic_spin_population": 0.91, "dipole_moment_D": 1.13, "highest_filled_level_eV": -5.62, "orbital_gap_eV": 3.47, "zero_point_energy_kJ_per_mol": 550.5, "entropy_at_298_K_J_per_mol_K": 570, "strongest_harmonic_infrared_bands_[cm⁻¹,km/mol]": [[576, 254], [1094, 335], [1106, 630], [2998, 188], [3027, 250]], "atoms_Å": "Mo 0.000 0.000 0.000; C 2.236 0.448 1.942; O 1.221 0.914 1.088; H 2.322 -0.639 1.897; H 3.185 0.901 1.644; H 2.010 0.754 2.967; C -2.848 0.085 0.888; O -1.624 -0.594 0.732; H -3.641 -0.508 0.425; H -3.067 0.188 1.954; H -2.819 1.075 0.429; C -0.178 2.912 -0.627; O -0.810 1.689 -0.393; H 0.228 2.944 -1.645; H -0.896 3.729 -0.516; H 0.649 3.064 0.077; C 1.173 -1.349 -2.393; O 0.375 -0.372 -1.773; H 0.560 -1.915 -3.098; H 1.982 -0.860 -2.941; H 1.598 -2.027 -1.648; C 0.186 -2.880 0.952; O 0.773 -1.663 0.599; H 0.201 -3.573 0.102; H 0.748 -3.340 1.771; H -0.855 -2.743 1.263"}}, {"species": "MoH(OMe)4", "name": "hydridotetramethoxomolybdenum", "formula": "C4H13MoO4", "spin": "doublet", "⟨S²⟩_in_ωB97M-V": 0.754, "starts_relaxed": {"by the learned potential": 32, "by DFT, until clearly higher": 3}, "in_PBE0-D3(BJ)": {"bonds_to_the_centre": [{"ligand": "H", "count": 1, "distances_Å": {"Mo–H": 1.69}, "bond_order": 0.82, "relaxed_force_constant_N_per_m": 209, "ligand's_intrinsic_charge_e": -0.19}, {"ligand": "OMe", "count": 2, "distances_Å": {"Mo–O": 1.9}, "bond_order": 0.88, "relaxed_force_constant_N_per_m": 345, "ligand's_intrinsic_charge_e": -0.36}, {"ligand": "OMe", "count": 1, "distances_Å": {"Mo–O": 1.887}, "bond_order": 0.89, "relaxed_force_constant_N_per_m": 343, "ligand's_intrinsic_charge_e": -0.34}, {"ligand": "OMe", "count": 1, "distances_Å": {"Mo–O": 1.837}, "bond_order": 0.98, "relaxed_force_constant_N_per_m": 410, "ligand's_intrinsic_charge_e": -0.28}], "angles_degrees": {"H–Mo–O": [80, 85, 114, 122], "O–Mo–O": [86, 87, 99, 103, 125, 158]}, "centre's_charge_e": {"intrinsic": 1.55, "Bader": 2.37}, "centre's_intrinsic_spin_population": 0.94, "dipole_moment_D": 1.56, "highest_filled_level_eV": -5.6, "orbital_gap_eV": 3.87, "zero_point_energy_kJ_per_mol": 459.4, "entropy_at_298_K_J_per_mol_K": 517, "strongest_harmonic_infrared_bands_[cm⁻¹,km/mol]": [[586, 290], [1093, 244], [1116, 723], [1922, 176], [3007, 197]], "atoms_Å": "Mo 0.000 0.000 0.000; H -0.951 1.265 -0.593; C 0.509 -1.209 -2.753; O -0.306 -0.803 -1.694; H 0.237 -2.228 -3.044; H 0.353 -0.557 -3.619; H 1.567 -1.187 -2.475; C 2.915 0.369 0.374; O 1.841 -0.119 -0.395; H 2.847 0.043 1.416; H 2.944 1.460 0.362; H 3.838 -0.023 -0.060; C -0.267 2.452 1.716; O 0.478 1.366 1.243; H 0.186 2.811 2.645; H -0.259 3.273 0.991; H -1.309 2.184 1.920; C -1.173 -2.577 0.903; O -0.921 -1.198 1.044; H -0.331 -3.158 1.288; H -1.342 -2.829 -0.146; H -2.064 -2.820 1.485"}}, {"species": "HCHO", "name": "formaldehyde", "formula": "CH2O", "smiles": "C=O", "spin": "singlet"}], "run_times": ["search over shapes, conformers and spins, with the learned potential OrbMol-v2, 3 runs (4 to 26 atoms): 12 to 283 s each on 4 vCPUs (AMD EPYC, Intel Xeon).", "PBE0-D3(BJ) relaxations and vibrations, in the DFT code (26 atoms): 505 s on 16 vCPUs (AMD EPYC).", "single points in four functionals, with PBE0's charges and bond orders, in the DFT code, 4 runs (26 atoms): 203 to 604 s each on 16 vCPUs (AMD EPYC, Intel Xeon).", "PBE0-D3(BJ) relaxations and vibrations, in the DFT code (22 atoms): 998 s on 8 vCPUs (AMD EPYC).", "single points in four functionals, with PBE0's charges and bond orders, in the DFT code (22 atoms): 216 s on 8 vCPUs (AMD EPYC).", "PBE0-D3(BJ) relaxations and vibrations, in the DFT code (4 atoms): 8 s on 4 vCPUs (AMD EPYC).", "single points in four functionals, with PBE0's charges and bond orders, in the DFT code (4 atoms): 11 s on 4 vCPUs (AMD EPYC).", "PBE0 single points without and with spin–orbit coupling, in the DFT code, 3 runs (22 to 26 atoms): 135 to 262 s each on 8 vCPUs (AMD EPYC).", "CCSD(T) in a triple-zeta basis, and MP2 in a quadruple-zeta one, in the DFT code, 3 runs (22 to 26 atoms): 89 to 141 s each on one H200.", "PBE0 single points without and with spin–orbit coupling, in the DFT code (4 atoms): 3 s on 4 vCPUs (AMD EPYC).", "CCSD(T) in a triple-zeta basis, and MP2 in a quadruple-zeta one, in the DFT code (4 atoms): 4 s on 4 vCPUs (AMD EPYC).", "search for the saddle point, with the learned potential OrbMol-v2 (26 atoms): 1,066 s on 4 vCPUs (AMD EPYC).", "PBE0-D3(BJ) saddle search and vibrations, in the DFT code (26 atoms): 387 s on 16 vCPUs (AMD EPYC).", "ωB97M-V saddle search, relaxations and vibrations, in the DFT code (26 atoms): 8,970 s on 16 vCPUs (Intel Xeon)."]}